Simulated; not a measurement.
{"formula": "Al2SeS2", "space_group": "C2/m", "property": "spin–orbit splittings at the band edges", "method": {"name": "r²SCAN with spin–orbit coupling", "program": "dft", "known_error": "In our tests on 11 semiconductors with no atom heavier than tellurium, r²SCAN's split-off energies were typically 5% under the measured ones (in Carrier and Wei, arXiv:cond-mat/0403409), while its gaps are usually too narrow, and its spin splittings have had only one test against measurement (Sakano et al., arXiv:1205.3005)."}, "notes": ["The bands, and so the gap, were made self-consistent with spin–orbit coupling, with no atom moved.", "The crystal has an inversion, which with time reversal keeps every level twofold, so no band's spins are split.", "Coordinates of k are in the reciprocal axes of the conventional cell.", "The remaining notes are on the crystal's structure and ground state.", "The gap in r²SCAN+rVV10 is typically 20 to 30% too narrow, by our tests."], "structure": {"cell": {"a": 19.707, "b": 3.573, "c": 6.043, "beta": 93.11}, "sites": [["Al", "4i", 0.1159, 0, 0.4247], ["Al", "4i", 0.3455, 0, 0.9915], ["Se", "4i", 0.2195, 0, 0.2323], ["S", "4i", 0.1094, 0, 0.7897], ["S", "4i", 0.4362, 0, 0.7384]], "relaxed_in": "r²SCAN+rVV10", "starting_structure": "a calculated one from the Alexandria database"}, "values": {"r²SCAN_gap_without_the_coupling_eV": 2.48, "r²SCAN_gap_with_the_coupling_eV": 2.47, "valence_top_at": "zone-boundary point k = (1, 0, 0)", "conduction_bottom_at": "near k = (1, 0.42, 0)", "valence_spin_splitting_meV": 0, "valence_spin_splitting_coefficient_α_eV_Å": 0, "conduction_spin_splitting_meV": 0, "conduction_spin_splitting_coefficient_α_eV_Å": 0}, "ground_state": {"method": "r²SCAN+rVV10", "program": "dft", "energy_above_hull_meV_per_atom": 50, "magnetic_order": "none"}, "notes_on_the_results": {"notes": ["Without the coupling, neither edge is a threefold level that lies clear of the other bands, so no split-off energy is given.", "The remaining notes are on the crystal's structure and ground state.", "Another structure of this formula, one from OQMD in space group I4_1md, lies 30 meV per atom below the crystal."]}, "run_times": {"this_property": ["r²SCAN single point, 2 runs (10 atoms): 7 s (60 k-points) and 14 s (225 k-points) on 4 vCPUs (AMD EPYC).", "r²SCAN single point with band energies (10 atoms, 60 k-points, bands at 101 k-points): 8 s on 16 vCPUs (AMD EPYC).", "r²SCAN single point with band energies, 2 runs (10 atoms, 60 k-points): 9 s (bands at 30 k-points) and 13 s (bands at 45 k-points) on 4 vCPUs (AMD EPYC).", "r²SCAN+SOC single point with band energies (10 atoms, 60 k-points, with a search for the band edges over many further k-points): 7 s on 16 vCPUs (AMD EPYC).", "Together these used 6.9 vCPU-minutes."]}}